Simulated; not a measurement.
{"formula": "BaCuSF", "space_group": "P4/nmm", "property": "relaxed structure and ground state", "method": {"name": "B3LYP", "program": "dft", "in_general": "The crystal is relaxed with density functional theory in a plane-wave PAW code, using B3LYP, a hybrid functional that was fitted to molecules, with a fifth of exact exchange, with spin. DFT starts from a learned potential's guess (PET-MAD or PET-OMat) where that lies near the starting structure, and from the starting structure too where the guess goes far. A few collinear magnetic orders are tried wherever a moment survives, and the relaxation keeps the starting symmetry unless such an order lowers it. All this is at 0 K, for perfectly ordered crystals, without zero-point energy, spin–orbit coupling, a Hubbard U or long-range dispersion forces. Here r²SCAN relaxes each crystal first and searches its magnetic orders. B3LYP then relaxes it again on a coarser k-mesh, and its energy is corrected to the usual mesh by the change that r²SCAN shows between the two. In HSE06, where we tested it, that leaves an error of about 2 meV per atom in an insulator, and up to 20 in a metal. Where both functionals give a crystal no moments and a gap of over 0.15 eV, and r²SCAN shows that the coarser mesh displaces its structure, that is corrected in the same way."}, "structure": {"origin_choice": 2, "cell": {"a": 4.187, "c": 9.218}, "sites": [["Ba", "2c", 0.25, 0.25, 0.3247], ["Cu", "2a", 0.75, 0.25, 0], ["S", "2c", 0.25, 0.25, 0.853], ["F", "2b", 0.75, 0.25, 0.5]], "relaxed_in": "B3LYP", "starting_structure": "a calculated one from the Materials Project", "before_relaxation": {"space_group": "P4/nmm", "origin_choice": 2, "cell": {"a": 4.13, "c": 9.106}, "sites": [["Ba", "2c", 0.25, 0.25, 0.3199], ["Cu", "2a", 0.75, 0.25, 0], ["S", "2c", 0.25, 0.25, 0.8565], ["F", "2b", 0.75, 0.25, 0.5]]}}, "values": {"volume_Å3_per_atom": 20.2, "density_g_per_cm3": 5.18, "formation_energy_eV_per_atom": -2.307, "band_gap_eV": 3.18, "least_direct_gap_eV": 3.18, "magnetic_order": "none"}, "notes_on_the_results": {"notes": ["Relaxed BaCuSF: space group P4/nmm, 8 atoms in the primitive cell, 20.20 Å³ per atom, 5.18 g/cm³", "Neighbours: Ba has 4 F at 2.64 Å and 4 S at 3.38 Å [BaF₄S₄ square antiprism]. Cu has 4 S at 2.49 Å and 4 Cu at 2.96 Å [CuS₄ tetrahedron, angles 107 to 114°]. S has 4 Cu at 2.49 Å and 4 Ba at 3.38 Å. F has 4 Ba at 2.64 Å. The shortest Ba–Cu distance is 3.65 Å.", "Formation energy: −2.307 eV per atom, from bcc Ba (space group Im-3m), fcc Cu (space group Fm-3m), orthorhombic S₈ (space group Fddd) and F₂ molecules.", "Magnetism: no moments.", "r²SCAN had relaxed the crystal to 18.99 Å³ per atom.", "Band gap (B3LYP): 3.18 eV, direct, at Γ. On this structure r²SCAN's gap is 1.95 eV, and direct."]}, "run_times": {"this_calculation": ["r²SCAN single point, 4 runs (8 atoms): from 5 s (36 k-points) to 9 s (64 k-points, spin-polarised) on 4 vCPUs, summing to 28 s.", "r²SCAN relaxation (8 atoms, 64 k-points, 5 steps): 10 s on 4 vCPUs (Intel Xeon 6975P-C).", "B3LYP relaxation (8 atoms, 36 k-points, 6 steps): 48 s on 16 vCPUs (Intel Xeon).", "r²SCAN single point with band energies, 2 runs (8 atoms, 64 k-points): 5 s (bands at 3 k-points) and 8 s (bands at 58 k-points) on 4 vCPUs (AMD EPYC).", "B3LYP single point (8 atoms, 64 k-points): 16 s on 16 vCPUs (Intel Xeon).", "Together these used 20 vCPU-minutes."]}}